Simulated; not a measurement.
{"formula": "CrTi3(PO4)6", "space_group": "R3", "property": "refractive index and optical absorption", "method": {"name": "r²SCAN by independent particles, moved to HSE06's gap, without excitons, local fields, phonons or spin–orbit coupling", "program": "dft", "known_error": "In our tests on 54 crystals with direct gaps over 1.2 eV, it missed the refractive index measured below the gap by 3% on average, while Abbe numbers were about a quarter too high, and absorption near the edge was often only half the measured."}, "notes": ["The onsets share the error of HSE06's gap. In our tests on eight compounds of Cr, Fe, Co or Ni without moments, HSE06's gap was always wider than the measured one, by 0.5 to 2.3 eV, about as much as it lay above plain r²SCAN's.", "Coordinates of k are in the reciprocal axes of the conventional cell."], "structure": {"cell": {"a": 8.424, "c": 21.618}, "sites": [["Cr", "3a", 0, 0, -0.0013], ["Ti", "3a", 0, 0, 0.2172], ["Ti", "3a", 0, 0, 0.4985], ["Ti", "3a", 0, 0, 0.7212], ["P", "9b", 0.0016, 0.2806, 0.1087], ["P", "9b", 0.0096, 0.7247, 0.6086], ["O", "9b", 0.0458, 0.8344, 0.2654], ["O", "9b", 0.0094, 0.183, 0.0486], ["O", "9b", -0.0039, 0.1869, 0.7684], ["O", "9b", 0.0659, 0.8527, 0.5533], ["O", "9b", 0.1465, 0.6664, 0.3346], ["O", "9b", 0.1816, 0.463, 0.8301], ["O", "9b", 0.1905, 0.4507, 0.1168], ["O", "9b", 0.1651, 0.6752, 0.6178]], "relaxed_in": "r²SCAN", "starting_structure": "a calculated one from the Materials Project"}, "values": {"refractive_index_at_long_wavelengths": 2.34, "electronic_permittivity": 5.49, "refractive_index_at_589_nm": 2.5, "refractive_index_at_589_nm_by_polarisation": {"across c": 2.49, "along c": 2.59}, "birefringence_at_long_wavelengths": 0.096, "birefringence_at_589_nm": 0.1, "abbe_number": null, "onset_of_direct_absorption_at_1_per_μm_eV": 1.45, "onset_above_band_gap_eV": 0.04, "onset_of_direct_absorption_at_10_per_μm_eV": 1.6, "direct_absorption_at_589_nm_per_μm": 32, "efficiency_of_an_ideal_solar_cell_0.5_μm_thick_by_direct_absorption_percent": 31.4}, "ground_state": {"method": "r²SCAN", "program": "dft", "energy_above_hull_meV_per_atom": 63, "magnetic_order": "none"}, "notes_on_the_results": {"notes": ["Every transition is moved up by 0.67 eV, which makes the least direct gap 1.45 eV, as in HSE06. The band gap in HSE06 is 1.40 eV, and without phonons nothing is absorbed between the two.", "The transition across r²SCAN's least direct gap, at a point near k = (0.07, 0.22, 0.38), is forbidden or nearly so: its Kane energy 2|p|²/m is under 0.01 eV. No transition at that point up to 3.0 eV higher has a mean Kane energy of 1 eV.", "Up to 8 eV, the mean ε₂, smoothed by 0.1 eV, has peaks of 7.5 at 2.1 eV and 3.6 at 4.9 eV.", "Light of 589 nm lies above the direct gap, so the index there is the real part of a complex one, which we haven't tested and which can change fast with the wavelength. The mean index doesn't rise from 656 nm to 486, where it is 2.93 and 1.30, so it has no Abbe number.", "Sunlight (AM1.5G) offers 32.9 mA/cm² above the band gap of 1.40 eV, of which a film 500 nm thick on a mirror, with no reflection at its front, absorbs 30.9. With only the radiative loss of a perfect absorber with that gap, a film's efficiency would be 31.4%.", "The remaining notes are on the crystal's structure and ground state.", "At its size, the gap in r²SCAN is typically 20 to 40% too narrow, by our tests, and can be under half the real one."]}, "run_times": {"this_property": ["HSE06 single point with band energies (34 atoms, 50 k-points, bands at 4 k-points): 1.9 min on 16 vCPUs (AMD EPYC).", "r²SCAN single point with independent-particle optics (34 atoms, 98 k-points, 229 bands, k·p interpolation between the k-points): 40 s on 16 vCPUs (AMD EPYC).", "r²SCAN single point with independent-particle optics (34 atoms, 98 k-points, 1 k-point for the optics, 63 empty bands): 27 s on 16 vCPUs (AMD EPYC).", "Together these used 48 vCPU-minutes."]}}